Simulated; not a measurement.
{"formula": "Y4Cu2ZnAl", "space_group": "R-3m", "property": "optical response and colour of a metal", "method": {"name": "r²SCAN", "program": "dft", "known_error": "In our tests on 21 metals, its reflectance near 633 nm missed the measured one by 4 percentage points in the median, but by 19 to 28 in copper, TiN and AuAl₂, and in an earlier test by 38 in VN."}, "notes": ["The spectrum is that of independent particles, without local fields or spin–orbit coupling. The free electrons' damping isn't calculated, but taken as 0.1 eV. The transitions between bands are smeared by 0.1 eV, and their lifetimes, which would smooth peaks and dips, are left out.", "A reflectance is a flat surface's at normal incidence, and the colour is that of its mirror reflection in daylight. They and ε are means over polarisations. The film is free-standing and has that mean ε, and the sunlight is AM1.5G. The sphere is far smaller than the wavelength, and a value for a range is a mean over photon energy. The dip is the lowest clear local minimum from 390 to 750 nm, and its place is only rough.", "r²SCAN puts the filled d bands of Cu too high, so any transitions from them begin too low, in a true metal by some tenths of an eV.", "The lowest plasmon is taken as the first energy at which ε₁ rises through zero with an ε₂ under 2, or under 5 if that zero is sharp. The strongest peak of energy loss can lie far higher. Over 8 eV ε₁ often grazes zero, so the plasmon can be many eV wide, and another zero could have counted. Its energy hasn't been tested against measurement."], "structure": {"cell": {"a": 5.009, "c": 24.477}, "sites": [["Y", "6c", 0, 0, 0.1228], ["Y", "6c", 0, 0, 0.3729], ["Cu", "6c", 0, 0, 0.2466], ["Zn", "3a", 0, 0, 0], ["Al", "3b", 0, 0, 0.5]], "relaxed_in": "r²SCAN", "starting_structure": "a calculated one from the Alexandria database"}, "values": {"unscreened_plasma_energy_of_free_electrons_eV": 3.29, "polarisation_of_plasmon_and_onset": "none, as they are those of the mean ε", "lowest_plasmon_eV": 12.49, "interband_onset_eV": null, "reflectance_percent": {"450 nm": 42, "550 nm": 44, "633 nm": 47, "650 nm": 48}, "permittivity_at_633_nm": {"ε1": 0.47, "ε2": 14}, "dip_in_reflectance": {"wavelength_nm": 420, "reflectance_percent": 41}, "interband_ε2": {"0.5 eV": 55, "0.75 eV": 24, "1 eV": 16, "1.25 eV": 15, "1.5 eV": 16, "2 eV": 14, "3 eV": 11, "5 eV": 5.8}, "colour_CIELAB": {"L*": 73, "a*": 1, "b*": 4, "C*": 4}, "sunlight_absorbed_by_an_opaque_piece_percent": 48, "daylight_through_a_10_nm_film_percent": 34, "width_of_hyperbolic_range_eV": 0.0, "absorption_of_a_small_sphere_in_water_um2_per_um3": {"400 to 700 nm": 18, "700 to 1350 nm": 8.5}, "mean_interband_ε2_from_800_to_2500_nm": 21}, "ground_state": {"method": "r²SCAN", "program": "dft", "energy_above_hull_meV_per_atom": 48, "magnetic_order": "none"}, "notes_on_the_results": {"notes": ["The mean ε₁ first rises through zero at 1.37 eV, but with an ε₂ of 16 that is too damped to count as a plasmon. The lowest zero that is sharp, or has little loss, is the plasmon at 12.49 eV.", "The mean ε₂ of the transitions between bands is already over 1 at 0.3 eV, the lowest energy that is looked at, so no onset is given. A clear window, in which it stays under 1 just above the plasmon, is looked for only where the plasmon lies under 5 eV.", "The absorption of a small sphere of it in water has no strong, clear peak between 0.5 and 5 eV, but rises to 91 μm² per μm³ by 5 eV. The sphere's plasmon needs ε₁ near −3.5 and a small ε₂.", "From 1.35 eV to 1.48 eV, ε₁ is negative for one polarisation and positive for another. But to count as hyperbolic it has to be larger in size than ε₂ in both, and no such range is 0.05 eV wide. Within that stretch it comes nearest at 1.38 eV, where ε is 0.56 + 15i across c and −0.65 + 16i along c."]}, "run_times": {"this_property": ["r²SCAN single point with independent-particle optics (8 atoms, 392 k-points, 120 bands, k·p interpolation between the k-points): 66 s on 4 vCPUs (AMD EPYC)."]}}